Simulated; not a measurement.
{"material": "amorphous Zn₇₂Al₂₈ oxide", "family": "amorphous oxide semiconductors", "design": {"base": "Zn", "second": "Al", "second_percent": 28, "third": null, "third_percent": 0, "fourth": null, "fourth_percent": 0}, "nominal_atomic_percent": {"Al": 13.08, "O": 53.27, "Zn": 33.64}, "method": "One cell of this glass, which learned potentials quenched from the melt and DFT then relaxed. One cell's values scatter about the glass's. Springs kept the hot anions from pairing. So fast a quench leaves more disorder than a real glass has, and the composition may really crystallise or unmix. VASP then calculated the cells in r²SCAN+rVV10 at one k-point, without spin. A cell counts as relaxed if no force is over 0.15 eV/Å. A learned potential proposes how the ions follow a strain or a field, and directions in which it slides are pinned. That can leave one cell's modulus a fifth too high. The moduli are Voigt's averages, an upper bound. Neighbours are counted within 1.32 times the cation's usual distance to its three nearest anions, and their means are over the cations. The mean bond length averages each kind of bond's median. The formation energy is from the elements' crystals and molecules, whose runs had their own cutoff and k-meshes, with no correction. The electrons' responses are plain r²SCAN's. ε∞ is from our DFT code, by perturbation theory on a 3×3×3 mesh, with the cells as VASP had relaxed them. The ions' part of κ is VASP's, with Born charges from a finite field at one k-point. The spectrum is VASP's, of independent electrons on a 3×3×3 mesh, with the empty bands raised by HSE06's shift. Tauc's line is fitted where α is 30,000 to 200,000 per cm, and no gap is given where it ends well below the cells' lowest transitions. The index is at 633 nm, from our DFT code's ε∞, with that spectrum's dispersion.", "check_against_measurements": {"summary": "Against measurements on dense films and bulk glasses of oxides and oxynitrides, this method's mean error, and its root-mean-square error in a change, were: density 1% low and 5% (45 cases); Young's modulus 18% low and 21% (29 cases); index 1% high and 3% (34 cases); dielectric constant κ 3% low and 37% (76 cases); Tauc gap 13% low and 23% (31 cases, and 1 with no value). Over amorphous materials of all sorts, they were 1% high and 2% for 50 bond lengths, and 1% high and 13% for 53 coordination numbers. No formation energy or thermal conductivity was compared. Those cases had ε∞ from VASP's finite field at one k-point, so the index and κ with our DFT code's ε∞ haven't been compared with measurements.", "properties": {"density": {"bar": "met", "least_change_taken_as_resolved": "12%"}, "Young's modulus": {"bar": "missed, with an error in a change of 21% (23% among films), against a bar of 11% and 64% for predicting no change", "least_change_taken_as_resolved": "26%"}, "refractive index": {"bar": "missed, with an error in a change of 4.1% among films, against a bar of 3.5% and 19% for predicting no change", "least_change_taken_as_resolved": "7%"}, "dielectric constant κ": {"bar": "missed, with an error in a change of 37% (45% among films), against a bar of 15% and 90% for predicting no change", "least_change_taken_as_resolved": "57%"}, "mean bond length": {"bar": "missed, with an error in a change of 2.7% among films, against a bar of 2% and 22% for predicting no change", "least_change_taken_as_resolved": "4%"}, "mean coordination number": {"bar": "missed, with an error in a change of 13% (15% among films), against a bar of 10% and 69% for predicting no change", "least_change_taken_as_resolved": "17%"}}}, "atoms_in_the_cell": {"Al": 14, "O": 55, "Zn": 34}, "density_g_per_cm3": 4.806, "youngs_modulus_gpa": 110.917, "mean_coordination": 4.188, "mean_bond_length_angstrom": 1.925, "formation_energy_ev_per_atom": -2.12, "static_dielectric_constant": 10.631, "refractive_index": 1.925, "bulk_modulus_gpa": 109.933, "shear_modulus_gpa": 41.64, "electronic_dielectric_constant": 3.584, "hse06_gap_between_levels_at_gamma_ev": 3.231, "failures": [], "structure_from_the_learned_potential": {"cubic_cell_side_angstrom": 10.637, "positions_angstrom": {"Al": [[6.206, 7.747, 5.925], [0.121, 0.101, 5.353], [8.789, 10.368, 0.286], [2.0, 5.562, 0.876], [2.538, 0.755, 0.621], [5.867, 0.956, 10.412], [4.99, 1.217, 2.607], [8.336, 7.476, 0.465], [8.465, 3.82, 7.115], [5.904, 5.122, 6.104], [8.077, 4.422, 4.011], [5.244, 10.621, 7.05], [7.934, 9.999, 5.555], [10.305, 8.668, 7.296]], "O": [[7.0, 10.096, 0.302], [4.198, 8.631, 9.606], [5.103, 2.914, 2.186], [8.376, 4.892, 8.59], [0.809, 4.729, 2.009], [9.559, 0.52, 1.679], [0.422, 9.059, 5.803], [4.362, 0.568, 0.997], [5.41, 4.728, 7.865], [9.202, 5.792, 4.118], [8.941, 5.893, 0.861], [7.129, 6.443, 6.606], [2.921, 6.66, 7.584], [9.516, 8.74, 0.23], [6.728, 0.389, 6.177], [7.203, 2.104, 0.305], [3.349, 5.324, 2.491], [1.441, 6.029, 4.949], [7.505, 7.793, 1.984], [1.746, 2.051, 1.532], [2.245, 3.437, 7.939], [1.802, 9.849, 0.995], [4.819, 2.328, 9.71], [10.165, 6.897, 7.306], [5.962, 5.028, 0.438], [10.298, 3.222, 10.381], [6.709, 5.014, 3.062], [10.338, 8.073, 2.966], [7.434, 4.084, 5.662], [9.312, 0.499, 9.408], [0.446, 1.025, 6.805], [3.485, 10.146, 6.76], [0.778, 6.096, 10.092], [2.907, 8.246, 4.385], [7.34, 7.359, 9.607], [4.899, 8.06, 1.923], [2.131, 7.285, 1.229], [7.813, 2.422, 7.961], [1.211, 0.112, 3.972], [4.699, 4.113, 5.254], [2.026, 1.161, 9.602], [2.897, 4.516, 10.37], [10.069, 3.939, 6.497], [4.649, 1.746, 6.987], [6.513, 0.442, 2.953], [5.998, 0.196, 8.75], [0.76, 8.926, 8.669], [8.716, 9.408, 7.106], [7.265, 8.581, 4.775], [3.851, 1.011, 3.933], [5.606, 8.776, 7.18], [5.06, 6.587, 5.291], [8.727, 3.132, 2.902], [2.0, 3.021, 4.799], [9.141, 0.248, 4.657]], "Zn": [[8.318, 1.168, 3.075], [7.02, 3.602, 1.532], [8.513, 7.653, 3.665], [3.027, 10.084, 4.888], [3.478, 4.903, 8.346], [3.182, 6.648, 5.636], [3.532, 8.548, 7.844], [4.838, 4.438, 3.404], [6.553, 5.444, 9.331], [8.343, 6.834, 7.974], [0.53, 0.298, 8.638], [10.169, 6.133, 2.346], [1.485, 3.186, 9.761], [10.361, 5.659, 5.737], [0.788, 8.287, 0.018], [1.016, 2.875, 6.516], [4.482, 3.684, 0.458], [9.772, 5.068, 9.988], [0.992, 7.896, 4.363], [7.879, 0.41, 7.963], [5.887, 2.777, 8.09], [10.477, 2.902, 1.695], [3.337, 1.763, 8.351], [1.912, 4.613, 3.697], [3.882, 2.438, 5.382], [0.298, 9.913, 2.355], [6.041, 6.438, 1.792], [6.07, 8.846, 9.297], [3.485, 8.652, 0.663], [2.023, 1.748, 3.366], [1.205, 6.715, 8.37], [6.345, 9.369, 2.103], [3.417, 7.246, 2.866], [8.691, 2.382, 9.764]]}}, "structure_relaxed_by_dft": {"cubic_cell_side_angstrom": 10.634, "positions_angstrom": {"Al": [[6.202, 7.751, 5.92], [0.126, 0.096, 5.346], [8.792, 10.368, 0.283], [2.006, 5.558, 0.885], [2.535, 0.761, 0.621], [5.864, 0.961, 10.414], [4.988, 1.211, 2.611], [8.333, 7.473, 0.465], [8.459, 3.819, 7.108], [5.899, 5.128, 6.104], [8.078, 4.423, 4.01], [5.245, 10.622, 7.054], [7.933, 10.0, 5.551], [10.311, 8.662, 7.292]], "O": [[7.003, 10.103, 0.296], [4.194, 8.63, 9.605], [5.097, 2.906, 2.192], [8.369, 4.892, 8.578], [0.81, 4.723, 2.003], [9.563, 0.528, 1.672], [0.422, 9.05, 5.795], [4.36, 0.567, 0.999], [5.415, 4.73, 7.863], [9.2, 5.797, 4.116], [8.927, 5.884, 0.855], [7.125, 6.446, 6.601], [2.923, 6.649, 7.582], [9.513, 8.737, 0.228], [6.726, 0.392, 6.173], [7.196, 2.115, 0.307], [3.353, 5.32, 2.479], [1.443, 6.025, 4.943], [7.506, 7.794, 1.981], [1.744, 2.055, 1.533], [2.246, 3.432, 7.933], [1.803, 9.851, 0.996], [4.811, 2.33, 9.71], [10.163, 6.895, 7.311], [5.95, 5.027, 0.442], [10.292, 3.225, 10.37], [6.708, 5.013, 3.064], [10.327, 8.067, 2.963], [7.422, 4.088, 5.658], [9.312, 0.499, 9.403], [0.462, 1.016, 6.799], [3.485, 10.147, 6.766], [0.777, 6.101, 10.097], [2.911, 8.245, 4.393], [7.337, 7.358, 9.608], [4.893, 8.055, 1.924], [2.122, 7.283, 1.242], [7.813, 2.42, 7.953], [1.214, 0.102, 3.967], [4.678, 4.128, 5.266], [2.021, 1.165, 9.604], [2.893, 4.521, 10.364], [10.061, 3.932, 6.488], [4.65, 1.745, 6.99], [6.512, 0.442, 2.952], [5.987, 0.206, 8.752], [0.768, 8.914, 8.664], [8.72, 9.402, 7.099], [7.257, 8.587, 4.768], [3.857, 1.004, 3.94], [5.61, 8.78, 7.181], [5.062, 6.592, 5.278], [8.737, 3.133, 2.908], [2.002, 3.02, 4.788], [9.143, 0.244, 4.655]], "Zn": [[8.316, 1.169, 3.072], [7.021, 3.616, 1.527], [8.506, 7.651, 3.666], [3.031, 10.081, 4.892], [3.488, 4.892, 8.35], [3.185, 6.625, 5.632], [3.528, 8.541, 7.841], [4.836, 4.427, 3.41], [6.555, 5.434, 9.337], [8.334, 6.85, 7.974], [0.535, 0.301, 8.64], [10.163, 6.126, 2.339], [1.481, 3.191, 9.752], [10.362, 5.661, 5.739], [0.787, 8.274, 0.021], [1.021, 2.874, 6.504], [4.472, 3.679, 0.467], [9.765, 5.072, 9.971], [0.997, 7.891, 4.351], [7.878, 0.41, 7.964], [5.886, 2.779, 8.093], [10.463, 2.888, 1.687], [3.333, 1.752, 8.347], [1.912, 4.61, 3.687], [3.88, 2.44, 5.391], [0.301, 9.901, 2.353], [6.037, 6.44, 1.793], [6.07, 8.851, 9.303], [3.473, 8.65, 0.664], [2.034, 1.738, 3.364], [1.211, 6.707, 8.37], [6.339, 9.364, 2.102], [3.416, 7.243, 2.877], [8.687, 2.384, 9.755]]}}, "run_times": ["melt and quench on the learned potential PET-MAD-S 1.6, 6 runs (96 to 105 atoms): 1,821 to 3,341 s each on 16 vCPUs (AMD EPYC, Intel Xeon).", "r²SCAN response to a field in our DFT code, 4 runs (96 to 105 atoms): 25 to 30 s each on one H100."]}